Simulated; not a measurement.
{"material": "amorphous SiO₂/largely crystalline HfO₂ with an oxide layer of 50% Mo and 50% Pm", "family": "dipole layers between amorphous silica and largely crystalline hafnia", "design": {"dopant": "Mo", "codopant": "Pm", "share": 50}, "added_cations_1e14_per_cm2": {"Mo": 3.63, "Pm": 3.63}, "method": "Learned potentials made this structure. NEP89 quenched the two films, and PET-MAD relaxed them, and then, with every mass set to 25 u, melted the middle of the stack at 5000 K, held it at 3200 K for 4.5 ps, cooled it to 1400 K in 9 ps and then to 100 K, and relaxed it. r²SCAN in our DFT code at 500 eV (PAW, Γ point, dipole correction) then relaxed it for up to 12 steps, towards 0.12 eV/Å. Atoms tagged 0 stayed where the potentials put them, and those tagged 2 moved as one body. The undoped stacks' and crystalline oxides' values were calculated beforehand in our DFT code, with the same PAW files. A threshold shift is the vacuum step of a blank, which is the same stack with a layer of HfO₂, less this stack's. The learned potential is poor for open 4f shells, so it melted La in place of Pm, and only the DFT relaxation tells the two apart. There Pm is trivalent, with its 4f electrons held in the core, so their levels are left out of the gap.", "check_against_measurements": "This method missed its check: for six elements, differences between mean shifts were 0.32 V off, where 0.25 was allowed and predicting no change gives 0.44. That supports a large change's direction, and not its size. The other quantities are unchecked. No measured shift was compared for Mo. No measured shift was compared for Pm.", "limits": "There is no silicon channel, gate metal or fixed charge, and the layer was put at the interface by hand. The potentials have no explicit long-range electrostatics. PET-MAD's energies favour large dipoles more than r²SCAN's do, so it probably exaggerates differences between layers. The slab's free faces can set its gap. The melt's height is fixed by an assumed volume for each oxide, which the added thickness mostly repeats.", "note": "This is one small glass. Its step scatters from glass to glass by 0.6 to 1.2 V, depending on the layer, so only the mean of many is a prediction. A state's shares are as our DFT code divides it among the atoms, and another division would give other shares.", "caution": "Some of these results are doubtful; see the notes after them.", "zero_of_the_shifts": "The blank only adds HfO₂ to HfO₂, which should shift nothing, yet its vacuum step lies 0.26 ± 0.05 V from that of the stack with no layer, for an unknown cause. So the zero of these shifts is unsure by about that much, and those from the blank were mostly more negative than the measured ones.", "threshold_shift_of_all_cells_V": {"mean": -0.366, "standard_error": 0.074, "cells": 124, "mean_from_the_stack_with_no_layer": -0.095}, "r2SCAN": {"vacuum_step_hafnia_less_silica_eV": -2.209, "slab_gap_eV": 2.678, "highest_filled_state_shares": {"Si": 0.0, "O": 0.95, "Hf": 0.04, "Pm": 0.0, "Mo": 0.0}, "lowest_empty_state_shares": {"Si": 0.0, "O": 0.37, "Hf": 0.05, "Pm": 0.0, "Mo": 0.58}, "threshold_shift_V": -0.096, "largest_force_left_eV_per_angstrom": 0.103, "dopants": {"Mo": {"effective_coordination_number": 3.94, "oxygen_bond_angstrom": 1.789, "share_of_its_oxygens_on_Si": 0.18, "share_of_its_oxygens_on_Hf": 0.35}, "Pm": {"effective_coordination_number": 5.59, "oxygen_bond_angstrom": 2.365, "share_of_its_oxygens_on_Si": 0.4, "share_of_its_oxygens_on_Hf": 0.35}}, "Si_O_Si_bridges": 42, "oxygens_on_one_Si": 12, "O_O_bonds": 0}, "structure_from_the_learned_potentials": {"cell_angstrom": [10.5, 10.5, 30.0], "elements": "Si O Si Si Si O O Si O O Si O O O O O Si O Si O O O O Si O Si Si O O O O Si O O O Si Si Si O O O Si Si Si Si O Si O O O O O O Si O O Si O O O O O O O O O Si O O Si O O Hf Hf O O O O Hf O Hf O O O O O O O Hf O O O O Hf Hf O O O Hf Hf O O Hf Hf O O O Hf O O O O O O O Hf Hf O Hf O O O O O O O O Hf O Hf O Hf Hf O O Hf O Hf O Hf O Hf Hf O O Pm O O O O O Mo Pm O O O Pm O Pm Mo O O Mo O O O O O O Mo", "tags": "00010100000110000111010101100011010000111011011010101100001101001110101121222121112211121121222212212221221122112221221111221112121121122122111111111111111111111111111111", "positions_angstrom": [[4.517, 4.554, 6.138], [3.075, 4.313, 6.832], [4.161, 9.939, 6.156], [7.733, 7.216, 12.207], [8.043, 7.101, 6.221], [4.152, 0.836, 10.216], [4.951, 3.144, 5.482], [3.866, 0.668, 8.636], [1.1, 3.578, 8.498], [8.564, 9.489, 8.587], [5.426, 1.963, 6.499], [10.249, 9.392, 10.462], [0.555, 9.569, 12.992], [9.339, 2.092, 8.227], [1.422, 2.11, 6.391], [8.844, 5.83, 5.625], [1.598, 0.598, 6.972], [3.977, 8.143, 13.83], [3.589, 0.006, 11.505], [7.969, 10.475, 11.132], [9.036, 8.365, 6.283], [4.68, 4.294, 11.521], [6.899, 2.22, 7.064], [8.667, 6.781, 17.922], [2.257, 0.732, 8.45], [5.584, 5.61, 11.128], [8.669, 9.308, 10.2], [7.51, 6.721, 7.719], [4.508, 1.939, 7.853], [8.569, 0.456, 6.33], [2.233, 9.035, 15.451], [1.246, 6.32, 12.597], [5.689, 4.797, 7.245], [2.718, 5.652, 12.651], [2.621, 10.382, 5.936], [6.006, 6.187, 8.018], [9.541, 4.578, 6.34], [8.461, 1.982, 6.845], [4.678, 6.864, 11.584], [5.781, 5.813, 9.551], [8.006, 7.923, 10.738], [9.264, 9.726, 7.12], [3.279, 4.16, 12.35], [2.68, 7.69, 14.755], [1.624, 3.633, 6.946], [2.244, 9.779, 10.977], [0.911, 9.056, 11.509], [5.227, 0.574, 5.684], [7.038, 5.756, 11.857], [0.638, 4.596, 6.081], [0.181, 5.15, 12.37], [5.017, 7.252, 7.297], [1.148, 7.448, 11.47], [4.99, 8.098, 12.538], [9.304, 4.631, 7.974], [4.519, 5.859, 5.147], [5.155, 7.275, 5.67], [0.322, 10.137, 7.164], [1.978, 5.084, 19.149], [4.77, 9.422, 11.69], [6.736, 7.377, 5.286], [5.671, 1.957, 15.86], [4.384, 8.617, 5.249], [4.37, 9.854, 7.795], [7.176, 7.324, 18.22], [9.964, 3.544, 10.447], [0.376, 3.636, 11.792], [8.979, 3.137, 5.824], [1.291, 7.084, 14.063], [10.008, 3.449, 8.859], [2.036, 3.408, 11.595], [7.467, 2.418, 12.468], [3.718, 2.916, 23.332], [3.747, 3.942, 19.5], [8.961, 1.506, 22.847], [3.72, 1.544, 24.807], [1.97, 4.034, 23.03], [8.971, 5.376, 18.78], [0.219, 2.92, 23.328], [7.168, 2.616, 21.226], [5.496, 1.099, 20.737], [3.664, 2.621, 21.182], [5.466, 1.506, 22.846], [3.715, 6.804, 24.778], [10.386, 2.53, 12.805], [0.213, 7.91, 21.226], [9.217, 10.469, 19.079], [1.973, 9.291, 23.018], [7.065, 3.852, 19.537], [1.564, 4.313, 15.483], [7.218, 4.365, 24.851], [0.3, 2.715, 21.028], [3.714, 4.362, 24.853], [0.221, 8.174, 23.299], [5.466, 5.512, 24.416], [8.966, 4.031, 23.036], [2.001, 8.09, 19.322], [3.724, 9.6, 24.837], [8.971, 0.25, 24.424], [7.403, 9.269, 19.009], [5.466, 4.032, 23.04], [0.22, 4.364, 24.845], [7.221, 8.171, 23.303], [1.526, 1.397, 17.355], [0.217, 6.804, 24.77], [5.464, 6.759, 22.824], [2.136, 2.568, 19.105], [0.263, 3.898, 19.302], [5.475, 9.289, 23.021], [1.97, 6.764, 22.82], [7.102, 3.757, 17.455], [9.328, 7.001, 16.514], [7.215, 1.546, 24.808], [0.222, 9.602, 24.837], [0.22, 1.545, 24.798], [8.932, 6.535, 20.769], [3.722, 8.172, 23.3], [7.215, 6.804, 24.779], [8.97, 1.309, 20.747], [5.423, 5.08, 19.227], [7.204, 7.889, 21.027], [9.363, 7.848, 19.084], [8.962, 6.761, 22.821], [7.225, 9.601, 24.842], [8.837, 2.731, 19.299], [5.449, 4.813, 15.115], [3.7, 5.366, 20.984], [1.97, 5.512, 24.409], [2.688, 1.534, 15.79], [7.215, 2.918, 23.334], [0.171, 2.841, 17.512], [5.444, 6.588, 20.655], [8.968, 5.512, 24.411], [7.336, 0.157, 20.738], [0.132, 5.412, 20.81], [5.473, 0.25, 24.425], [1.974, 1.508, 22.845], [0.28, 9.262, 19.7], [8.97, 9.289, 23.019], [1.973, 0.25, 24.422], [0.24, 0.154, 21.147], [1.967, 1.323, 20.739], [1.993, 6.506, 20.704], [5.436, 2.495, 19.304], [6.531, 8.034, 13.012], [4.334, 0.082, 15.15], [3.691, 9.824, 17.608], [3.286, 0.688, 12.943], [7.981, 3.197, 15.012], [3.77, 7.898, 21.199], [3.724, 3.954, 17.103], [6.468, 3.529, 15.785], [8.651, 1.427, 16.891], [7.288, 5.345, 20.908], [4.634, 7.61, 18.918], [7.333, 10.124, 17.266], [1.091, 1.128, 13.962], [0.149, 0.412, 16.276], [9.858, 8.544, 14.875], [3.234, 4.551, 15.526], [6.165, 0.303, 13.578], [3.266, 6.408, 15.615], [7.662, 0.788, 12.809], [3.523, 3.561, 13.871], [8.876, 0.426, 14.115], [5.508, 9.881, 19.473], [8.996, 7.346, 13.164], [3.578, 0.054, 20.609], [1.592, 0.115, 18.958], [3.735, 9.108, 19.186]]}, "structure_after_r2SCAN": {"cell_angstrom": [10.5, 10.5, 30.0], "elements": "Si O Si Si Si O O Si O O Si O O O O O Si O Si O O O O Si O Si Si O O O O Si O O O Si Si Si O O O Si Si Si Si O Si O O O O O O Si O O Si O O O O O O O O O Si O O Si O O Hf Hf O O O O Hf O Hf O O O O O O O Hf O O O O Hf Hf O O O Hf Hf O O Hf Hf O O O Hf O O O O O O O Hf Hf O Hf O O O O O O O O Hf O Hf O Hf Hf O O Hf O Hf O Hf O Hf Hf O O Pm O O O O O Mo Pm O O O Pm O Pm Mo O O Mo O O O O O O Mo", "tags": "00010100000110000111010101100011010000111011011010101100001101001110101121222121112211121121222212212221221122112221221111221112121121122122111111111111111111111111111111", "positions_angstrom": [[4.517, 4.554, 6.138], [3.075, 4.313, 6.832], [4.161, 9.939, 6.156], [7.854, 7.132, 12.154], [8.043, 7.101, 6.221], [4.186, 0.844, 10.207], [4.951, 3.144, 5.482], [3.866, 0.668, 8.636], [1.1, 3.578, 8.498], [8.564, 9.489, 8.587], [5.426, 1.963, 6.499], [10.372, 9.25, 10.332], [0.703, 9.469, 12.83], [9.339, 2.092, 8.227], [1.422, 2.11, 6.391], [8.844, 5.83, 5.625], [1.598, 0.598, 6.972], [4.114, 8.24, 13.792], [3.674, -0.083, 11.438], [8.066, 10.304, 11.128], [9.036, 8.365, 6.283], [4.765, 4.257, 11.463], [6.899, 2.22, 7.064], [8.766, 6.894, 17.688], [2.257, 0.732, 8.45], [5.659, 5.585, 11.123], [8.775, 9.187, 10.155], [7.51, 6.721, 7.719], [4.508, 1.939, 7.853], [8.569, 0.456, 6.33], [2.284, 9.089, 15.321], [1.352, 6.249, 12.573], [5.689, 4.797, 7.245], [2.828, 5.582, 12.713], [2.621, 10.382, 5.936], [6.006, 6.187, 8.018], [9.541, 4.578, 6.34], [8.461, 1.982, 6.845], [4.768, 6.825, 11.651], [5.805, 5.847, 9.556], [8.147, 7.783, 10.671], [9.264, 9.726, 7.12], [3.37, 4.104, 12.282], [2.79, 7.737, 14.671], [1.624, 3.633, 6.946], [2.413, 9.592, 10.847], [1.051, 8.916, 11.363], [5.227, 0.574, 5.684], [7.119, 5.689, 11.842], [0.638, 4.596, 6.081], [0.295, 5.07, 12.397], [5.017, 7.252, 7.297], [1.272, 7.304, 11.375], [5.141, 8.11, 12.508], [9.304, 4.631, 7.974], [4.519, 5.859, 5.147], [5.155, 7.275, 5.67], [0.322, 10.137, 7.164], [2.063, 5.185, 18.923], [4.928, 9.412, 11.618], [6.736, 7.377, 5.286], [5.449, 2.01, 15.738], [4.384, 8.617, 5.249], [4.37, 9.854, 7.795], [7.277, 7.479, 17.916], [10.008, 3.519, 10.454], [0.478, 3.577, 11.761], [8.979, 3.137, 5.824], [1.401, 7.108, 13.986], [10.008, 3.449, 8.859], [2.133, 3.419, 11.478], [7.702, 2.284, 12.326], [3.809, 2.969, 23.099], [3.836, 4.022, 19.265], [9.053, 1.558, 22.614], [3.812, 1.597, 24.573], [2.062, 4.087, 22.797], [9.019, 5.476, 18.534], [0.311, 2.973, 23.094], [7.266, 2.678, 20.995], [5.586, 1.154, 20.514], [3.745, 2.686, 20.955], [5.558, 1.559, 22.613], [3.807, 6.857, 24.544], [10.577, 2.444, 12.778], [0.312, 7.977, 20.989], [9.338, 10.574, 18.841], [2.064, 9.344, 22.785], [7.153, 3.908, 19.314], [1.666, 4.429, 15.315], [7.31, 4.418, 24.618], [0.389, 2.78, 20.799], [3.806, 4.415, 24.619], [0.313, 8.227, 23.065], [5.558, 5.565, 24.183], [9.058, 4.084, 22.802], [2.103, 8.182, 19.099], [3.816, 9.653, 24.603], [9.063, 0.303, 24.191], [7.507, 9.401, 18.741], [5.558, 4.085, 22.807], [0.312, 4.418, 24.612], [7.313, 8.224, 23.069], [1.604, 1.486, 17.132], [0.309, 6.857, 24.537], [5.555, 6.812, 22.591], [2.211, 2.663, 18.883], [0.363, 3.982, 19.075], [5.567, 9.342, 22.788], [2.062, 6.817, 22.587], [7.198, 3.669, 17.242], [9.512, 7.112, 16.326], [7.307, 1.599, 24.575], [0.314, 9.655, 24.603], [0.312, 1.598, 24.564], [9.014, 6.612, 20.533], [3.814, 8.225, 23.067], [7.307, 6.858, 24.546], [9.077, 1.381, 20.516], [5.53, 5.147, 18.996], [7.284, 7.943, 20.808], [9.441, 7.946, 18.871], [9.054, 6.814, 22.588], [7.316, 9.654, 24.608], [8.936, 2.804, 19.063], [5.598, 4.801, 14.928], [3.795, 5.442, 20.74], [2.061, 5.565, 24.176], [2.696, 1.536, 15.542], [7.307, 2.971, 23.1], [0.26, 2.946, 17.278], [5.548, 6.659, 20.422], [9.06, 5.565, 24.178], [7.446, 0.233, 20.501], [0.207, 5.482, 20.567], [5.565, 0.303, 24.192], [2.066, 1.561, 22.612], [0.38, 9.35, 19.469], [9.062, 9.342, 22.786], [2.065, 0.303, 24.189], [0.343, 0.215, 20.932], [2.067, 1.395, 20.507], [2.084, 6.586, 20.467], [5.513, 2.557, 19.096], [6.692, 8.024, 12.944], [4.342, 0.1, 14.987], [3.823, 9.903, 17.386], [3.298, 0.576, 12.868], [7.933, 2.846, 14.854], [3.867, 7.96, 20.962], [3.802, 4.014, 16.932], [6.465, 3.424, 15.613], [8.816, 1.577, 16.78], [7.391, 5.404, 20.676], [4.732, 7.672, 18.676], [7.374, 10.375, 17.098], [1.146, 0.94, 13.861], [0.208, 0.49, 16.099], [9.995, 8.525, 14.656], [3.337, 4.607, 15.336], [6.225, 0.314, 13.573], [3.41, 6.47, 15.512], [7.744, 0.666, 12.754], [3.644, 3.486, 13.783], [9.031, 0.206, 13.955], [5.608, 9.932, 19.289], [9.124, 7.243, 13.099], [3.668, 0.112, 20.382], [1.692, 0.205, 18.73], [3.843, 9.167, 18.959]]}, "notes_on_the_results": {"known_limit": "Where our DFT code holds a lanthanide's 4f shell in the core, it uses pslibrary's PAW files with an added f projector. That projector was set by agreement with VASP, so a repeat in VASP isn't wholly independent. "}, "run_times": ["melt and quench of 2 cells with the learned potential PET-MAD, 64 runs (170 atoms): 2,472 to 7,018 s each on 4 vCPUs (AMD EPYC, Intel Xeon).", "r²SCAN relaxation in our DFT code, 126 runs (170 atoms): 130 to 1,284 s each on 16 vCPUs (AMD EPYC, Intel Xeon).", "HSE06 single point in our DFT code, 4 runs (170 atoms): 498 to 1,972 s each on 16 vCPUs (AMD EPYC, Intel Xeon)."]}